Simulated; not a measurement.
{"formula": "K2ZrV2O8", "space_group": "P-3", "property": "refractive index and optical absorption", "method": {"name": "r²SCAN by independent particles, moved to HSE06's gap, without excitons, local fields, phonons or spin–orbit coupling", "program": "dft", "known_error": "In our tests on 54 crystals with direct gaps over 1.2 eV, it missed the refractive index measured below the gap by 3% on average, while Abbe numbers were about a quarter too high, and absorption near the edge was often only half the measured."}, "notes": ["The onsets share the error of HSE06's gap. In our tests on 35 oxides of early transition metals to which it gave over 4 eV, HSE06's gap was always wider than the measured one, mostly an edge of absorption, by 1.0 eV on average.", "The remaining notes are on the crystal's structure and ground state.", "In a chromate or an alkali metal's vanadate, the gap in r²SCAN can be too wide, as four were by 15 to 23% in our tests."], "values": {"refractive_index_at_long_wavelengths": 1.81, "electronic_permittivity": 3.27, "refractive_index_at_589_nm": 1.85, "refractive_index_at_589_nm_by_polarisation": {"across c": 1.84, "along c": 1.88}, "birefringence_at_long_wavelengths": 0.03, "birefringence_at_589_nm": 0.032, "abbe_number": 26, "onset_of_direct_absorption_at_1_per_μm_eV": 5.13, "onset_above_band_gap_eV": 0.1, "onset_of_direct_absorption_at_10_per_μm_eV": 5.22, "direct_absorption_at_589_nm_per_μm": 0, "efficiency_of_an_ideal_solar_cell_0.5_μm_thick_by_direct_absorption_percent": 0.0}, "structure": {"cell": {"a": 5.43, "c": 9.097}, "sites": [["K", "2d", "1/3", "2/3", 0.3366], ["Zr", "1a", 0, 0, 0], ["V", "2d", "1/3", "2/3", 0.8091], ["O", "2d", "1/3", "2/3", 0.6272], ["O", "6g", 0.061, 0.3395, 0.8661]], "relaxed_in": "r²SCAN", "starting_structure": "a calculated one, made by putting other elements into a structure from the Materials Project or the Crystallography Open Database and relaxing it with the learned potential PET-OMat"}, "ground_state": {"method": "r²SCAN", "program": "dft", "energy_above_hull_meV_per_atom": 13, "magnetic_order": "none"}, "notes_on_the_results": {"notes": ["Every transition is moved up by 1.18 eV, which makes the least direct gap 5.13 eV, as in HSE06. The band gap in HSE06 is 5.03 eV, and without phonons nothing is absorbed between the two.", "The transition across r²SCAN's least direct gap, at M, is forbidden or nearly so: its Kane energy 2|p|²/m is under 0.01 eV. The first transition at that point whose mean Kane energy is 1 eV or more lies 2.71 eV higher. But absorption is strong just above that gap, so the transition across the least direct gap doesn't describe the edge.", "Up to 12 eV, the mean ε₂, smoothed by 0.1 eV, has 5 peaks, of which the lowest in energy and the most prominent are 4.9 at 5.7 eV, 4.0 at 7.4 eV, 3.8 at 8.2 eV and 3.8 at 9.0 eV."]}, "run_times": {"this_property": ["HSE06 single point with band energies (13 atoms, 32 k-points, bands at 1 k-point): 7 s on 16 vCPUs (AMD EPYC).", "r²SCAN single point with independent-particle optics (13 atoms, 75 k-points, 114 bands, k·p interpolation between the k-points): 29 s on 4 vCPUs (Intel Xeon).", "r²SCAN single point with independent-particle optics (13 atoms, 75 k-points, 1 k-point for the optics, 41 empty bands): 13 s on 4 vCPUs (Intel Xeon).", "Together these used 4.7 vCPU-minutes."]}}